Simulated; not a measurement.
{"formula": "Ag2Au6Ga", "space_group": "Immm", "property": "Bader charges", "method": {"name": "r²SCAN, with Bader's analysis of the density", "program": "our DFT code", "known_error": "In our tests on over 100 crystals, our DFT code's and VASP's mean charges of an element differed by 0.01 e in the median, and by about 0.3 e at most, in perchlorates, where our DFT code's match a calculation with all the electrons."}, "notes": ["Sites are numbered by element in the order of the structure's list, and are given only where an element's atoms differ by 0.05 e or more.", "A Bader charge is not an oxidation state: in a salt it's usually smaller, and in an alloy it also counts how the atoms share the space.", "Our own script averages the atoms' charges, and gives any maximum of the density on a bond between two like atoms of a non-metal or metalloid to those atoms.", "Electrons between the atoms, as in an electride, count as an atom's unless the density has a maximum there.", "The values leave out spin–orbit coupling."], "structure": {"cell": {"a": 4.195, "b": 7.862, "c": 10.73}, "sites": [["Ag", "4i", 0, 0, 0.1372], ["Au", "4g", 0, 0.3052, 0], ["Au", "8l", 0, 0.2477, 0.3315], ["Ga", "2c", 0.5, 0.5, 0]], "relaxed_in": "r²SCAN", "starting_structure": "a calculated one from the Alexandria database"}, "values": {"mean_charges_e": {"Ag": 0.25, "Au": -0.23, "Ga": 0.86}, "charges_of_unlike_sites_e": {"Au1": -0.27, "Au2": -0.2}, "mean_basin_volumes_Å3": {"Ag": 18.3, "Au": 21.4, "Ga": 11.9}}, "ground_state": {"method": "r²SCAN", "program": "our DFT code", "energy_above_hull_meV_per_atom": 93, "magnetic_order": "none"}, "run_times": {"this_property": ["Our DFT code, r²SCAN single point with Bader charges (9 atoms, 540 k-points): 71 s on 4 vCPUs (Intel Xeon)."]}}